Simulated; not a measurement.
{"formula": "Mo3Ga", "space_group": "Pm-3n", "property": "Raman spectrum", "method": {"name": "harmonic modes at Γ, from force constants by perturbation theory in r²SCAN", "program": "The DFT code, with our own scripts for the modes and their symmetries", "known_error": "In our tests on 8 metals, half of 23 measured Raman lines were met within 2.1%, but three were 13 to 15% off."}, "notes": ["The lines' areas aren't calculated.", "The k-points can move a metal's low modes far: in our tests a denser mesh raised one by half in one metal, and made a large imaginary one real in another."], "caution": "Some of these results are doubtful; see the notes after them.", "values": {"lines_allowed_by_symmetry": 2, "strongest_line_cm-1": null, "strongest_line_percent_of_area": null, "strongest_line_efficiency_1e-9_per_cm_per_sr": null, "total_efficiency_1e-9_per_cm_per_sr": null, "lines": [{"frequency_cm-1": 201, "symmetry": "T2g", "kinetic_energy_and_motion": "Mo 100%"}, {"frequency_cm-1": 275, "symmetry": "Eg", "kinetic_energy_and_motion": "Mo 100%"}], "optical_modes_by_where_symmetry_allows_them": {"Raman": "Eg + T2g", "infrared": "2T1u", "neither Raman nor infrared": "A2g + T1g + 2T2u"}}, "structure": {"cell": {"a": 4.939}, "sites": [["Mo", "6c", 0.25, 0, 0.5], ["Ga", "2a", 0, 0, 0]], "relaxed_in": "r²SCAN", "starting_structure": "a measured one from the Crystallography Open Database"}, "ground_state": {"method": "r²SCAN", "program": "dft", "energy_above_hull_meV_per_atom": 0, "magnetic_order": "none"}, "notes_on_the_results": {"notes": ["In r²SCAN the crystal has no gap, so any laser would be in resonance.", "A separate calculation of its harmonic spectrum, by frozen waves, found no imaginary mode at its own wavevectors."]}, "run_times": {"this_property": ["r²SCAN DFPT Γ-point phonons with their ground state (8 atoms, 686 k-points): 2.4 min on 16 vCPUs (AMD EPYC)."]}}